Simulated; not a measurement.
{"formula": "BaAu2In5", "space_group": "C2/m", "property": "orbital make-up of the electronic states", "method": {"name": "r²SCAN, with Löwdin's projections of the states", "program": "our DFT code", "known_error": "In our tests on 61 crystals, our DFT code and VASP agreed within 0.05 eV on a centre and 1 point on a share nine times in ten, but another choice of orbitals often changes a share by 10 to 60% of itself, and typically moves a centre by 0.1 eV, or by 0.3 for an early metal's d and 0.7 for a metal's p."}, "notes": ["Our DFT code projects the states on free atoms' orbitals, made orthogonal by Löwdin's method, and our own script averages over energy, so counts and shares are approximate.", "A shell's centre is the mean energy of the middle 80% of its filled states, over all its element's atoms, and its marks are the means around their 10% and 90% points. Its count includes its share of the bonds, so a formally empty shell has one too.", "Energies are from the Fermi level, and states are counted down to −12 eV, or −17 for Ba 5p, In 5s and In 5p. A shell may have gaps between its marks, so its centre is a mean and needn't be a level. Weight in a distant band can pull a mark far out, and the centre too.", "Densities of states are of both spins, and are converged to about 5%, except beside narrow peaks and in dips. Those at the Fermi level are averaged over about 0.1 eV, so beside a steep edge they take in its tail.", "The rest of the states lies in shells that aren't named, such as most elements' outer s, or in no orbital, as between the atoms. Most metals' empty p shells aren't projected on, so their neighbours' counts and shares take in part of that weight.", "The empty d shell of Ba is projected on for the shares, and not for the counts.", "The d shell of Ba is wide enough to take in part of the neighbours' states, so its weight at the Fermi level can be too high.", "These states are calculated without spin–orbit coupling, which would split Au 5d, Ba 5p and In 5p."], "structure": {"cell": {"a": 11.906, "b": 8.133, "c": 4.567, "beta": 111.76}, "sites": [["Ba", "2a", 0, 0, 0], ["Au", "4i", 0.25, 0, 0.738], ["In", "2b", 0, 0.5, 0], ["In", "8j", 0.1477, 0.309, 0.6533]], "relaxed_in": "r²SCAN", "starting_structure": "a calculated one from the Alexandria database"}, "values": {"filled_shells": {"Ba 5p": {"electrons_per_atom": 6.0, "centre_eV": -14.17, "lower_mark_eV": -14.3, "upper_mark_eV": -13.9}, "Au 5d": {"electrons_per_atom": 9.6, "centre_eV": -5.19, "lower_mark_eV": -6.1, "upper_mark_eV": -3.9}, "In 5s": {"electrons_per_atom": 1.2, "centre_eV": -5.53, "lower_mark_eV": -8.9, "upper_mark_eV": -1.5}, "In 5p": {"electrons_per_atom": 2.2, "centre_eV": -3.44, "lower_mark_eV": -7.9, "upper_mark_eV": -0.7}}, "states_at_the_fermi_level_per_eV_per_atom": 0.34, "mean_states_per_eV_per_atom_in_ranges_from_the_fermi_level": {"−1.5 to 0 eV": 0.36, "−0.3 to 0 eV": 0.33, "0 to 0.3 eV": 0.35, "0 to 1.5 eV": 0.35}, "shares_at_the_fermi_level_percent": {"In 5p": 52, "In 5s": 20, "Ba 5d": 13, "Au 5d": 6, "the rest": 8}, "states_at_the_fermi_level_per_eV_per_atom_of_its_element": {"Ba 5d": 0.35, "Au 5d": 0.086, "In 5s": 0.11, "In 5p": 0.28}}, "ground_state": {"method": "r²SCAN", "program": "our DFT code", "energy_above_hull_meV_per_atom": 31, "magnetic_order": "none"}, "notes_on_the_results": {"notes": ["Within 1.5 eV of the Fermi level the density of states, per eV and atom and averaged over about 0.1 eV, is highest (0.52) at the upper end of that range. Within 1.5 eV of the Fermi level it is lowest (0.27) at +0.60 eV."]}, "run_times": {"this_property": ["Our DFT code, r²SCAN single point with density of states, 2 runs (8 atoms, 324 k-points, 1,600-point k-mesh for the density of states): 40 to 46 s each on 16 vCPUs (AMD EPYC).", "Of these, the runs added for the analysis of the shells (methods run: r²SCAN) used 11 vCPU-minutes.", "Of these, the runs added for the analysis of the Fermi level (methods run: r²SCAN) used 12 vCPU-minutes.", "A calculation may also rest on runs that weren't added for it."]}}